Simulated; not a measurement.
{"material": "amorphous SiO₂/largely crystalline HfO₂ with an oxide layer of Ta", "family": "dipole layers between amorphous silica and largely crystalline hafnia", "design": {"dopant": "Ta", "codopant": null, "share": 50}, "added_cations_1e14_per_cm2": {"Ta": 7.26}, "method": "Learned potentials made this structure. NEP89 quenched the two films, and PET-MAD relaxed them, and then, with every mass set to 25 u, melted the middle of the stack at 5000 K, held it at 3200 K for 4.5 ps, cooled it to 1400 K in 9 ps and then to 100 K, and relaxed it. r²SCAN at 500 eV (PAW, Γ point, dipole correction) then relaxed it for up to 12 steps, towards 0.12 eV/Å. Atoms tagged 0 stayed where the potentials put them, and those tagged 2 moved as one body. The undoped stacks' and crystalline oxides' values were calculated beforehand in the DFT code, with the same PAW files. A threshold shift is the vacuum step of a blank, which is the same stack with a layer of HfO₂, less this stack's.", "check_against_measurements": "This method missed its check: for six elements, differences between mean shifts were 0.32 V off, where 0.25 was allowed and predicting no change gives 0.44. That supports a large change's direction, and not its size. The other quantities are unchecked.", "limits": "There is no silicon channel, gate metal or fixed charge, and the layer was put at the interface by hand. The potentials have no explicit long-range electrostatics. PET-MAD's energies favour large dipoles more than r²SCAN's do, so it probably exaggerates differences between layers. The slab's free faces can set its gap. The melt's height is fixed by an assumed volume for each oxide, which the added thickness mostly repeats.", "note": "This is one small glass. Its step scatters from glass to glass by 0.6 to 1.2 V, depending on the layer, so only the mean of many is a prediction. A state's shares are as the DFT code divides it among the atoms, and another division would give other shares.", "zero_of_the_shifts": "The blank only adds HfO₂ to HfO₂, which should shift nothing, yet its vacuum step lies 0.26 ± 0.05 V from that of the stack with no layer, for an unknown cause. So the zero of these shifts is unsure by about that much, and those from the blank were mostly more negative than the measured ones. This layer's mean shift is negative from the blank and positive from the stack with no layer, so the calculation doesn't show which way it moves a threshold.", "threshold_shift_of_all_cells_V": {"mean": -0.119, "standard_error": 0.067, "cells": 127, "mean_from_the_stack_with_no_layer": 0.142}, "r2SCAN": {"vacuum_step_hafnia_less_silica_eV": -1.925, "slab_gap_eV": 3.623, "highest_filled_state_shares": {"Si": 0.0, "O": 0.94, "Hf": 0.04, "Ta": 0.02}, "lowest_empty_state_shares": {"Si": 0.0, "O": 0.32, "Hf": 0.04, "Ta": 0.64}, "threshold_shift_V": 0.53, "largest_force_left_eV_per_angstrom": 0.08, "dopants": {"Ta": {"effective_coordination_number": 4.8, "oxygen_bond_angstrom": 1.914, "share_of_its_oxygens_on_Si": 0.07, "share_of_its_oxygens_on_Hf": 0.48}}, "Si_O_Si_bridges": 47, "oxygens_on_one_Si": 2, "O_O_bonds": 0}, "structure_from_the_learned_potentials": {"cell_angstrom": [10.5, 10.5, 30.0], "elements": "Si O O Si O O O O O O O O O O Si O O O O Si O Si O Si O O O Si O O Si O Si Si O O O O O Si O O Si Si Si Si Si O O O O O O Si Si O O O Si Si Si Si O O O O O O Si Si O O O O Hf O O Hf Hf O O Hf O O O O O Hf Hf O O Hf Hf O O Hf O O O O O Hf O O O Hf Hf Hf O O Hf O O O Hf O O O O O O O O Hf O Hf Hf Hf Hf O O O O O O O O Hf Hf Hf Hf O O O O O O O Ta O Ta O Ta O Ta Ta Ta O O O O Ta O O O O Ta O O O O O", "tags": "1001111100110100100000001010110110011001000101000001100100111100111110012212212222211111122211212111212122211212122211221122112121112212122211111111111111111111111111111111", "positions_angstrom": [[5.438, 5.136, 9.99], [6.033, 1.217, 6.392], [3.886, 8.082, 8.708], [2.97, 3.367, 11.06], [1.388, 1.034, 12.093], [0.587, 6.456, 11.957], [10.371, 0.234, 9.949], [6.825, 4.418, 10.482], [4.447, 2.524, 8.119], [1.002, 2.716, 5.356], [3.422, 2.686, 12.451], [7.869, 2.192, 11.45], [8.086, 0.843, 8.078], [1.509, 7.82, 9.849], [3.244, 1.565, 8.649], [6.092, 9.52, 7.925], [1.568, 4.104, 11.373], [9.304, 9.105, 8.127], [6.905, 5.936, 6.121], [1.547, 9.244, 5.959], [5.449, 5.414, 8.371], [9.769, 4.477, 8.588], [0.288, 3.91, 7.488], [2.596, 6.413, 6.082], [6.585, 0.228, 12.471], [10.462, 9.365, 5.68], [7.946, 10.187, 10.332], [6.982, 0.121, 7.095], [4.805, 6.218, 13.565], [4.116, 4.291, 10.418], [2.14, 1.703, 5.97], [9.33, 4.392, 11.708], [4.621, 7.086, 12.227], [4.805, 9.402, 8.896], [7.857, 9.764, 6.026], [8.945, 3.328, 9.362], [3.045, 7.449, 11.948], [8.753, 5.523, 7.898], [1.642, 5.239, 5.484], [2.858, 1.2, 12.8], [5.622, 3.816, 6.22], [9.032, 7.354, 6.064], [8.516, 5.862, 6.334], [7.934, 0.594, 11.683], [4.952, 2.414, 6.568], [0.256, 0.02, 11.558], [9.152, 8.893, 6.492], [4.192, 6.049, 6.063], [2.104, 0.169, 5.418], [2.278, 7.878, 5.377], [9.487, 4.816, 5.473], [2.742, 2.108, 10.054], [0.816, 9.048, 11.971], [5.515, 5.344, 6.735], [2.284, 7.912, 8.46], [5.336, 9.637, 10.364], [2.138, 6.531, 7.637], [2.01, 1.713, 7.606], [8.983, 10.375, 9.098], [1.53, 7.686, 11.459], [0.266, 5.049, 11.231], [8.198, 3.611, 10.783], [3.814, 0.082, 8.486], [1.738, 9.137, 7.563], [0.103, 5.341, 9.655], [9.361, 0.25, 12.398], [5.295, 6.49, 10.868], [3.891, 0.105, 12.215], [5.299, 9.888, 11.947], [0.465, 4.179, 5.898], [3.65, 2.209, 5.621], [5.425, 8.439, 12.589], [7.199, 10.009, 24.578], [1.952, 2.998, 24.595], [7.558, 8.175, 20.495], [1.952, 10.003, 24.583], [4.395, 6.495, 24.644], [2.064, 8.08, 20.524], [5.824, 2.998, 23.104], [9.639, 3.002, 24.641], [7.199, 3.005, 24.572], [0.579, 10.003, 23.112], [9.641, 6.505, 24.635], [8.547, 6.378, 20.24], [8.531, 3.074, 20.876], [10.114, 10.45, 17.336], [0.754, 2.999, 21.05], [4.153, 2.67, 18.245], [7.216, 4.68, 20.413], [1.951, 6.505, 24.594], [4.395, 2.993, 24.639], [0.581, 3.004, 23.12], [1.81, 4.756, 20.536], [5.86, 4.988, 18.756], [9.964, 4.753, 22.826], [5.097, 9.944, 19.003], [1.988, 8.251, 22.632], [1.15, 9.977, 20.92], [0.742, 8.22, 19.02], [3.054, 3.246, 19.919], [7.236, 8.252, 22.627], [9.95, 6.618, 18.692], [9.962, 8.254, 22.82], [0.786, 6.54, 21.049], [1.991, 4.755, 22.639], [8.494, 8.253, 24.209], [3.243, 1.246, 24.217], [7.26, 1.393, 20.514], [0.727, 1.312, 19.2], [7.237, 4.761, 22.623], [2.129, 1.42, 20.547], [4.394, 9.995, 24.642], [0.313, 4.781, 19.211], [9.64, 10.003, 24.635], [8.49, 1.253, 24.206], [7.234, 1.254, 22.62], [3.891, 8.556, 19.906], [6.051, 6.504, 20.96], [9.963, 1.256, 22.822], [4.708, 1.246, 22.82], [3.688, 0.832, 19.547], [5.874, 5.52, 15.911], [4.713, 4.749, 22.829], [3.243, 8.245, 24.217], [6.016, 3.008, 20.938], [4.78, 6.704, 19.097], [8.491, 4.753, 24.209], [10.077, 10.064, 19.368], [5.825, 9.999, 23.109], [3.101, 6.198, 20.068], [6.17, 10.052, 20.857], [5.933, 3.048, 16.889], [1.987, 1.258, 22.632], [4.711, 8.247, 22.826], [10.476, 1.227, 14.78], [7.201, 6.504, 24.588], [8.684, 1.2, 19.12], [0.582, 6.504, 23.117], [5.83, 6.499, 23.114], [3.246, 4.746, 24.222], [9.846, 2.913, 19.337], [3.428, 1.488, 16.941], [6.288, 8.102, 18.838], [2.909, 4.136, 17.346], [8.765, 9.786, 20.85], [2.797, 1.01, 14.37], [10.298, 2.868, 17.274], [8.202, 4.088, 18.602], [7.088, 4.713, 16.997], [4.154, 9.568, 17.354], [1.748, 5.03, 16.201], [2.764, 6.089, 15.139], [3.529, 10.366, 15.764], [8.81, 8.464, 18.657], [6.577, 1.22, 16.596], [10.44, 10.068, 15.649], [9.763, 2.856, 15.589], [9.008, 8.753, 15.567], [8.338, 4.137, 15.674], [4.113, 6.848, 17.264], [5.413, 0.57, 15.352], [7.69, 8.318, 16.88], [1.675, 9.522, 15.769], [5.948, 1.397, 18.677], [8.178, 6.442, 17.322], [6.296, 7.948, 15.798], [4.558, 6.961, 15.375], [3.971, 8.688, 14.878], [6.985, 10.04, 17.45], [8.14, 1.566, 15.726], [0.688, 3.996, 14.978], [0.541, 6.177, 17.01]]}, "structure_after_r2SCAN": {"cell_angstrom": [10.5, 10.5, 30.0], "elements": "Si O O Si O O O O O O O O O O Si O O O O Si O Si O Si O O O Si O O Si O Si Si O O O O O Si O O Si Si Si Si Si O O O O O O Si Si O O O Si Si Si Si O O O O O O Si Si O O O O Hf O O Hf Hf O O Hf O O O O O Hf Hf O O Hf Hf O O Hf O O O O O Hf O O O Hf Hf Hf O O Hf O O O Hf O O O O O O O O Hf O Hf Hf Hf Hf O O O O O O O O Hf Hf Hf Hf O O O O O O O Ta O Ta O Ta O Ta Ta Ta O O O O Ta O O O O Ta O O O O O", "tags": "1001111100110100100000001010110110011001000101000001100100111100111110012212212222211111122211212111212122211212122211221122112121112212122211111111111111111111111111111111", "positions_angstrom": [[5.396, 5.11, 10.007], [6.033, 1.217, 6.392], [3.886, 8.082, 8.708], [2.957, 3.287, 11.118], [1.306, 0.987, 12.085], [0.513, 6.417, 11.945], [10.311, 0.253, 9.953], [6.814, 4.443, 10.48], [4.447, 2.524, 8.119], [1.002, 2.716, 5.356], [3.329, 2.579, 12.531], [7.748, 2.153, 11.374], [8.086, 0.843, 8.078], [1.465, 7.812, 9.825], [3.244, 1.565, 8.649], [6.092, 9.52, 7.925], [1.569, 4.068, 11.404], [9.304, 9.105, 8.127], [6.905, 5.936, 6.121], [1.547, 9.244, 5.959], [5.449, 5.414, 8.371], [9.769, 4.477, 8.588], [0.288, 3.91, 7.488], [2.596, 6.413, 6.082], [6.523, 0.144, 12.469], [10.462, 9.365, 5.68], [7.888, 10.138, 10.3], [6.982, 0.121, 7.095], [4.448, 6.117, 13.626], [4.13, 4.183, 10.464], [2.14, 1.703, 5.97], [9.313, 4.305, 11.696], [4.456, 7.027, 12.29], [4.805, 9.402, 8.896], [7.857, 9.764, 6.026], [8.918, 3.322, 9.333], [2.928, 7.475, 11.944], [8.753, 5.523, 7.898], [1.642, 5.239, 5.484], [2.747, 1.088, 12.85], [5.622, 3.816, 6.22], [9.032, 7.354, 6.064], [8.516, 5.862, 6.334], [7.84, 0.557, 11.641], [4.952, 2.414, 6.568], [0.158, 0.0, 11.556], [9.152, 8.893, 6.492], [4.192, 6.049, 6.063], [2.104, 0.169, 5.418], [2.278, 7.878, 5.377], [9.487, 4.816, 5.473], [2.748, 2.05, 10.08], [0.666, 9.006, 11.939], [5.515, 5.344, 6.735], [2.284, 7.912, 8.46], [5.28, 9.56, 10.402], [2.138, 6.531, 7.637], [2.01, 1.713, 7.606], [8.953, 10.363, 9.094], [1.42, 7.668, 11.431], [0.246, 4.985, 11.243], [8.159, 3.579, 10.751], [3.814, 0.082, 8.486], [1.738, 9.137, 7.563], [0.113, 5.296, 9.671], [9.261, 0.252, 12.377], [5.17, 6.42, 10.948], [3.826, 0.032, 12.275], [5.219, 9.796, 11.989], [0.465, 4.179, 5.898], [3.65, 2.209, 5.621], [5.294, 8.356, 12.687], [6.536, 9.576, 24.805], [1.288, 2.565, 24.822], [6.864, 7.743, 20.707], [1.288, 9.57, 24.81], [3.731, 6.062, 24.871], [1.382, 7.643, 20.747], [5.16, 2.566, 23.331], [8.975, 2.569, 24.868], [6.535, 2.573, 24.798], [-0.085, 9.571, 23.338], [8.977, 6.072, 24.862], [7.876, 5.958, 20.465], [7.859, 2.644, 21.091], [9.62, 9.979, 17.561], [0.095, 2.577, 21.276], [3.519, 2.253, 18.467], [6.536, 4.262, 20.629], [1.288, 6.072, 24.821], [3.732, 2.56, 24.866], [-0.083, 2.572, 23.347], [1.158, 4.334, 20.759], [5.199, 4.59, 18.947], [9.301, 4.32, 23.053], [4.408, 9.52, 19.204], [1.324, 7.818, 22.858], [0.468, 9.55, 21.146], [0.051, 7.779, 19.273], [2.383, 2.819, 20.131], [6.572, 7.82, 22.853], [9.279, 6.175, 18.892], [9.299, 7.822, 23.047], [0.133, 6.102, 21.293], [1.327, 4.323, 22.865], [7.83, 7.821, 24.435], [2.58, 0.813, 24.444], [6.613, 0.941, 20.732], [0.061, 0.895, 19.442], [6.574, 4.328, 22.849], [1.468, 1.002, 20.765], [3.731, 9.563, 24.869], [-0.346, 4.368, 19.447], [8.977, 9.571, 24.861], [7.827, 0.82, 24.432], [6.571, 0.821, 22.847], [3.177, 8.144, 20.046], [5.373, 6.075, 21.177], [9.3, 0.824, 23.048], [4.044, 0.814, 23.047], [3.008, 0.434, 19.703], [5.264, 5.125, 16.072], [4.049, 4.317, 23.056], [2.58, 7.812, 24.444], [5.351, 2.576, 21.159], [4.09, 6.292, 19.237], [7.827, 4.32, 24.436], [9.411, 9.645, 19.595], [5.162, 9.566, 23.336], [2.419, 5.784, 20.238], [5.466, 9.623, 21.083], [5.333, 2.645, 17.129], [1.324, 0.825, 22.859], [4.048, 7.814, 23.053], [9.885, 0.88, 15.017], [6.537, 6.072, 24.814], [8.028, 0.788, 19.306], [-0.082, 6.071, 23.344], [5.166, 6.067, 23.341], [2.583, 4.314, 24.449], [9.185, 2.501, 19.567], [2.83, 1.142, 17.077], [5.605, 7.686, 19.064], [2.324, 3.775, 17.591], [8.047, 9.408, 21.052], [2.527, 0.759, 14.395], [9.706, 2.483, 17.531], [7.555, 3.707, 18.832], [6.434, 4.306, 17.199], [3.613, 9.253, 17.468], [1.234, 4.716, 16.425], [2.269, 5.654, 15.227], [3.011, 10.064, 15.859], [8.144, 8.037, 18.889], [6.013, 0.812, 16.872], [9.874, 9.698, 15.839], [9.193, 2.504, 15.841], [8.447, 8.362, 15.775], [7.728, 3.732, 15.912], [3.48, 6.49, 17.398], [4.932, 0.203, 15.538], [7.119, 7.929, 17.067], [1.15, 9.275, 15.824], [5.315, 0.972, 18.908], [7.551, 6.034, 17.525], [5.717, 7.557, 16.005], [3.998, 6.611, 15.475], [3.442, 8.351, 15.008], [6.411, 9.618, 17.684], [7.617, 1.16, 16.085], [0.15, 3.643, 15.288], [-0.001, 5.82, 17.26]]}, "run_times": ["melt and quench of 2 cells with the learned potential PET-MAD, 64 runs (172 atoms): 2,169 to 5,211 s each on 4 vCPUs (AMD EPYC, Intel Xeon).", "r²SCAN relaxation, 128 runs (172 atoms): 123 to 933 s each on 16 vCPUs (AMD EPYC, Intel Xeon).", "HSE06 single point, 4 runs (172 atoms): 501 to 856 s each on 16 vCPUs (AMD EPYC, Intel Xeon)."]}